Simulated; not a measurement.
{"formula": "Cs2ThBr2Cl4", "space_group": "C2/m", "property": "orbital make-up of the electronic states", "method": {"name": "r²SCAN+rVV10, with Löwdin's projections of the states", "program": "our DFT code", "known_error": "In our tests on 61 crystals, our DFT code and VASP agreed within 0.05 eV on a centre and 1 point on a share nine times in ten, but another choice of orbitals often changes a share by 10 to 60% of itself, and typically moves a centre by 0.1 eV, or by 0.3 for an early metal's d and 0.7 for a metal's p."}, "notes": ["Our DFT code projects the states on free atoms' orbitals, made orthogonal by Löwdin's method, and our own script averages over energy, so counts and shares are approximate.", "A shell's centre is the mean energy of the middle 80% of its filled states, over all its element's atoms, and its marks are the means around their 10% and 90% points. Its count includes its share of the bonds, so a formally empty shell has one too.", "Energies are from the valence-band top, and states are counted down to −12 eV, or −17 for Cs 5p, Th 6d, Br 4p and Cl 3p. A shell may have gaps between its marks, so its centre is a mean and needn't be a level. Weight in a distant band can pull a mark far out, and the centre too.", "The shares of the highest filled and the lowest empty state are means over any states that are degenerate with them. Those within 0.3 eV can differ, since a flatter band nearby can outweigh that state.", "In reality the 5f states of Th are much changed by spin–orbit coupling and by correlation, which are left out, so their figures are only a rough guide.", "The rest of the states lies in shells that aren't named, such as most elements' outer s, or in no orbital, as between the atoms. Most metals' empty p shells aren't projected on, so their neighbours' counts and shares take in part of that weight.", "The empty d shell of Cs isn't projected on, so the other atoms' shares take in part of that weight.", "The d shell of Th is wide enough to take in part of the neighbours' states, so its weight in the filled states can be too high.", "The f shell of Th is empty in the free atom, so its count is mixed in from other states, and its weight in the filled states depends much on the projection.", "r²SCAN puts the empty f levels of Th too low, so their share of the lowest empty states can be too high.", "These states are calculated without spin–orbit coupling, which would split Br 4p, Cs 5p, Th 5f and Th 6d.", "The remaining notes are on the crystal's structure and ground state.", "The gap of a halide in r²SCAN+rVV10 is typically 25 to 35% too narrow, by our tests."], "structure": {"cell": {"a": 13.421, "b": 7.588, "c": 6.084, "beta": 91.28}, "sites": [["Cs", "4i", 0.3398, 0, 0.2623], ["Th", "2a", 0, 0, 0], ["Br", "4i", 0.1775, 0, 0.7525], ["Cl", "8j", 0.0816, 0.2567, 0.2462]], "relaxed_in": "r²SCAN+rVV10", "starting_structure": "a calculated one from the Alexandria database"}, "values": {"filled_shells": {"Cs 5p": {"electrons_per_atom": 6.0, "centre_eV": -6.06, "lower_mark_eV": -6.1, "upper_mark_eV": -6.0}, "Th 6d": {"electrons_per_atom": 2.1, "centre_eV": null, "lower_mark_eV": null, "upper_mark_eV": -1.1}, "Th 5f": {"electrons_per_atom": 0.6, "centre_eV": -0.81, "lower_mark_eV": -1.4, "upper_mark_eV": -0.3}, "Br 4p": {"electrons_per_atom": 5.5, "centre_eV": -0.69, "lower_mark_eV": -1.9, "upper_mark_eV": -0.1}, "Cl 3p": {"electrons_per_atom": 5.5, "centre_eV": -1.28, "lower_mark_eV": -2.3, "upper_mark_eV": -0.4}}, "shares_within_0.3_eV_of_the_valence_band_top_percent": {"Br 4p": 63, "Cl 3p": 34, "Th 5f": 1, "Th 6d": 1, "the rest": 1}, "shares_within_0.3_eV_of_the_conduction_band_bottom_percent": {"Th 5f": 94, "Cl 3p": 2, "Br 4p": 1, "Th 6d": 1, "the rest": 2}, "shares_of_the_highest_filled_state_percent": {"Br 4p": 59, "Cl 3p": 39, "Th 5f": 1, "the rest": 1}, "shares_of_the_lowest_empty_state_percent": {"Th 5f": 97, "the rest": 3}}, "ground_state": {"method": "r²SCAN+rVV10", "program": "our DFT code", "energy_above_hull_meV_per_atom": 11, "magnetic_order": "none"}, "notes_on_the_results": {"notes": ["Part of Th 6d lies far down, among the s bands, which pull its lower mark down to −13.4 eV, and can pull its centre too, which comes out at −3.51 eV, so neither is given as a value.", "The highest energy at which Cs 5p holds most of the states is −5.96 eV, and the next band begins 3.40 eV above that."]}, "run_times": {"this_property": ["Our DFT code, r²SCAN+rVV10 single point with density of states (9 atoms, 4×4×4 k-mesh, 9×9×9 k-mesh for the density of states): 33 s on 16 vCPUs (Intel Xeon)."]}}